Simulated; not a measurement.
{"material": "amorphous SiO₂/largely crystalline HfO₂ with an oxide layer of 75% Al and 25% Ce", "family": "dipole layers between amorphous silica and largely crystalline hafnia", "design": {"dopant": "Al", "codopant": "Ce", "share": 25}, "added_cations_1e14_per_cm2": {"Al": 5.44, "Ce": 1.81}, "method": "Learned potentials made this structure. NEP89 quenched the two films, and PET-MAD relaxed them, and then, with every mass set to 25 u, melted the middle of the stack at 5000 K, held it at 3200 K for 4.5 ps, cooled it to 1400 K in 9 ps and then to 100 K, and relaxed it. r²SCAN at 500 eV (PAW, Γ point, dipole correction) then relaxed it for up to 12 steps, towards 0.12 eV/Å. Atoms tagged 0 stayed where the potentials put them, and those tagged 2 moved as one body. The undoped stacks' and crystalline oxides' values were calculated beforehand in the DFT code, with the same PAW files. A threshold shift is the vacuum step of a blank, which is the same stack with a layer of HfO₂, less this stack's.", "check_against_measurements": "This method missed its check: for six elements, differences between mean shifts were 0.32 V off, where 0.25 was allowed and predicting no change gives 0.44. That supports a large change's direction, and not its size. The other quantities are unchecked. Measured with Al alone, in other stacks: +40 mV for each 10¹⁴/cm² (Suarez-Segovia et al., IEEE Electron Device Letters), and +0.12 V for 0.56 nm of its oxide (Zheng et al., IEEE Transactions on Electron Devices, 2022). No measured shift was compared for Ce.", "limits": "There is no silicon channel, gate metal or fixed charge, and the layer was put at the interface by hand. The potentials have no explicit long-range electrostatics. PET-MAD's energies favour large dipoles more than r²SCAN's do, so it probably exaggerates differences between layers. The slab's free faces can set its gap. The melt's height is fixed by an assumed volume for each oxide, which the added thickness mostly repeats.", "note": "This is one small glass. Its step scatters from glass to glass by 0.6 to 1.2 V, depending on the layer, so only the mean of many is a prediction. A state's shares are as the DFT code divides it among the atoms, and another division would give other shares.", "zero_of_the_shifts": "The blank only adds HfO₂ to HfO₂, which should shift nothing, yet its vacuum step lies 0.26 ± 0.05 V from that of the stack with no layer, for an unknown cause. So the zero of these shifts is unsure by about that much, and those from the blank were mostly more negative than the measured ones. This layer's mean shift is negative from the blank and positive from the stack with no layer, so the calculation doesn't show which way it moves a threshold.", "threshold_shift_of_all_cells_V": {"mean": -0.021, "standard_error": 0.073, "cells": 122, "mean_from_the_stack_with_no_layer": 0.248}, "r2SCAN": {"vacuum_step_hafnia_less_silica_eV": -0.513, "slab_gap_eV": 0.856, "highest_filled_state_shares": {"O": 0.94, "Si": 0.0, "Hf": 0.05, "Al": 0.0, "Ce": 0.0}, "lowest_empty_state_shares": {"O": 0.04, "Si": 0.0, "Hf": 0.0, "Al": 0.0, "Ce": 0.96}, "threshold_shift_V": -1.075, "largest_force_left_eV_per_angstrom": 0.087, "dopants": {"Al": {"effective_coordination_number": 4.19, "oxygen_bond_angstrom": 1.782, "share_of_its_oxygens_on_Si": 0.32, "share_of_its_oxygens_on_Hf": 0.64}, "Ce": {"effective_coordination_number": 3.95, "oxygen_bond_angstrom": 2.161, "share_of_its_oxygens_on_Si": 0.88, "share_of_its_oxygens_on_Hf": 0.12}}, "Si_O_Si_bridges": 39, "oxygens_on_one_Si": 18, "O_O_bonds": 0}, "structure_from_the_learned_potentials": {"cell_angstrom": [10.5, 10.5, 29.0], "elements": "O Si O O Si O O O O O O O Si Si O O Si Si O O Si O O O O O O Si Si O Si Si O Si Si Si O Si O O O Si Si O O O O O Si Si O O Si Si O O O O O O Si O O O O Si O O O O Si O O O O Hf O O Hf O O O O O O O Hf O O O O O O Hf O O O O Hf O O O Hf Hf O O Hf Hf O O O O O O O O Hf O Hf O Hf Hf O Hf O Hf O Hf O Hf Hf O Hf O O Hf O Hf Hf O O Hf O Hf O Al O O O O O Al Al Ce O Al O O Al O Ce O O O Al", "tags": "111010100010011100000100100111111011000101011111000100100001010010110010122222112211112221212122112212111122211111121222122221212111212122211211111111111111111111111", "positions_angstrom": [[2.161, 5.543, 10.198], [7.837, 7.085, 14.858], [0.043, 1.344, 10.504], [10.174, 3.996, 5.403], [5.515, 5.001, 14.912], [6.128, 1.006, 5.881], [5.791, 1.411, 10.459], [4.032, 7.667, 8.505], [0.287, 7.834, 7.719], [8.171, 8.088, 8.069], [6.711, 3.604, 18.867], [9.475, 1.37, 5.795], [5.433, 10.312, 6.776], [3.076, 4.257, 9.725], [9.594, 9.281, 10.031], [8.513, 0.08, 11.872], [9.619, 8.668, 8.469], [2.504, 10.096, 7.037], [2.319, 4.42, 5.782], [2.261, 8.677, 6.235], [0.765, 8.012, 6.175], [6.807, 7.127, 10.115], [1.303, 0.606, 6.664], [10.314, 9.224, 5.564], [6.5, 8.672, 12.102], [5.412, 8.695, 6.458], [7.575, 3.194, 5.705], [1.38, 6.739, 10.965], [1.476, 7.935, 13.742], [4.474, 4.289, 10.594], [5.607, 7.717, 11.141], [9.226, 0.422, 10.443], [10.173, 3.965, 9.942], [4.936, 7.294, 7.2], [4.5, 4.892, 12.154], [0.628, 2.886, 10.712], [6.409, 2.52, 8.008], [6.594, 1.3, 9.069], [6.242, 6.45, 7.648], [2.117, 2.962, 10.002], [8.523, 5.543, 8.627], [9.044, 2.396, 15.97], [10.264, 0.127, 6.448], [8.152, 1.115, 9.464], [0.633, 3.262, 12.246], [2.47, 9.212, 13.984], [4.787, 6.508, 11.819], [4.527, 8.879, 10.581], [9.132, 2.937, 6.112], [0.816, 5.0, 6.036], [6.099, 10.469, 8.258], [2.026, 8.09, 10.333], [6.217, 2.586, 6.382], [9.75, 4.507, 8.501], [10.273, 6.84, 10.833], [9.269, 3.171, 7.716], [0.504, 5.069, 7.634], [4.152, 6.164, 6.324], [0.719, 6.55, 5.471], [5.438, 1.456, 13.829], [3.755, 4.588, 6.555], [1.708, 6.862, 12.568], [2.544, 9.824, 8.629], [3.454, 4.271, 8.118], [6.114, 8.96, 17.832], [7.463, 6.754, 8.64], [3.139, 4.351, 12.743], [5.638, 4.547, 13.321], [3.888, 0.28, 6.635], [4.923, 3.544, 6.056], [3.271, 8.66, 9.524], [9.679, 10.195, 7.911], [1.541, 4.449, 19.662], [2.819, 2.331, 21.577], [0.093, 2.323, 21.771], [4.223, 7.573, 22.067], [2.851, 0.574, 23.528], [8.103, 0.575, 23.528], [2.68, 2.662, 19.362], [5.549, 5.742, 18.341], [0.087, 5.82, 21.776], [8.097, 4.074, 23.542], [9.408, 7.527, 19.977], [9.391, 3.928, 15.914], [1.596, 7.152, 19.627], [3.28, 4.43, 17.684], [9.47, 4.07, 22.067], [2.847, 4.072, 23.537], [0.412, 0.568, 23.586], [8.071, 6.772, 13.253], [2.81, 5.817, 21.58], [1.696, 7.2, 15.185], [8.06, 5.817, 21.581], [7.412, 5.511, 19.483], [8.07, 2.333, 21.581], [0.094, 9.318, 21.768], [9.29, 0.56, 19.927], [7.426, 8.64, 15.067], [1.561, 2.322, 23.159], [8.1, 7.571, 23.532], [1.426, 10.066, 16.237], [5.658, 7.577, 23.597], [3.011, 8.648, 16.137], [1.005, 0.208, 14.398], [4.392, 2.285, 18.126], [8.724, 5.796, 18.084], [4.223, 4.074, 22.066], [6.812, 2.326, 23.164], [5.34, 9.322, 21.775], [3.54, 9.682, 17.859], [0.865, 9.638, 18.925], [1.239, 1.828, 18.418], [6.863, 7.479, 19.64], [4.169, 4.143, 19.995], [4.169, 7.603, 19.9], [0.408, 7.571, 23.592], [2.362, 5.404, 16.106], [5.663, 0.574, 23.589], [9.475, 7.569, 22.064], [5.656, 4.074, 23.595], [8.083, 9.201, 19.349], [4.229, 0.576, 22.063], [2.848, 7.57, 23.534], [6.807, 5.823, 23.167], [5.344, 2.326, 21.774], [0.041, 5.868, 19.322], [5.336, 5.825, 21.78], [2.532, 9.059, 19.52], [2.817, 9.321, 21.578], [3.119, 5.8, 19.286], [0.022, 0.379, 17.667], [7.777, 2.062, 15.067], [1.56, 9.318, 23.159], [9.242, 6.793, 15.537], [8.069, 9.321, 21.579], [8.125, 2.197, 19.439], [0.406, 4.069, 23.593], [9.48, 0.57, 22.061], [6.81, 9.322, 23.161], [3.721, 0.541, 19.966], [1.597, 4.091, 14.986], [1.556, 5.818, 23.163], [6.792, 0.577, 19.405], [5.068, 0.445, 18.374], [3.295, 7.117, 17.497], [6.09, 2.024, 15.366], [0.104, 8.85, 13.477], [8.912, 1.966, 17.59], [4.732, 8.904, 15.393], [5.912, 0.646, 16.459], [5.596, 3.673, 15.983], [5.41, 7.504, 18.586], [5.101, 3.958, 17.958], [6.115, 0.392, 12.311], [8.931, 9.59, 17.677], [1.903, 3.338, 13.453], [2.11, 1.6, 13.772], [4.111, 5.689, 15.178], [6.232, 9.391, 16.081], [9.146, 4.15, 19.968], [8.901, 8.136, 12.037], [10.196, 1.278, 15.583], [6.714, 6.002, 15.343], [0.667, 5.697, 17.382], [9.598, 5.486, 16.56]]}, "structure_after_r2SCAN": {"cell_angstrom": [10.5, 10.5, 29.0], "elements": "O Si O O Si O O O O O O O Si Si O O Si Si O O Si O O O O O O Si Si O Si Si O Si Si Si O Si O O O Si Si O O O O O Si Si O O Si Si O O O O O O Si O O O O Si O O O O Si O O O O Hf O O Hf O O O O O O O Hf O O O O O O Hf O O O O Hf O O O Hf Hf O O Hf Hf O O O O O O O O Hf O Hf O Hf Hf O Hf O Hf O Hf O Hf Hf O Hf O O Hf O Hf Hf O O Hf O Hf O Al O O O O O Al Al Ce O Al O O Al O Ce O O O Al", "tags": "111010100010011100000100100111111011000101011111000100100001010010110010122222112211112221212122112212111122211111121222122221212111212122211211111111111111111111111", "positions_angstrom": [[2.171, 5.521, 10.103], [8.09, 6.767, 14.678], [0.045, 1.326, 10.481], [10.174, 3.996, 5.403], [5.738, 4.744, 14.759], [6.128, 1.006, 5.881], [5.77, 1.387, 10.451], [4.032, 7.667, 8.505], [0.287, 7.834, 7.719], [8.171, 8.088, 8.069], [7.005, 3.27, 18.7], [9.475, 1.37, 5.795], [5.433, 10.312, 6.776], [3.089, 4.227, 9.701], [9.6, 9.285, 10.027], [8.504, 0.031, 11.853], [9.619, 8.668, 8.469], [2.504, 10.096, 7.037], [2.319, 4.42, 5.782], [2.261, 8.677, 6.235], [0.765, 8.012, 6.175], [6.818, 7.108, 10.108], [1.303, 0.606, 6.664], [10.314, 9.224, 5.564], [6.553, 8.582, 12.123], [5.412, 8.695, 6.458], [7.575, 3.194, 5.705], [1.384, 6.693, 10.874], [1.59, 7.693, 13.659], [4.521, 4.263, 10.505], [5.634, 7.662, 11.15], [9.229, 0.41, 10.437], [10.188, 3.954, 9.939], [4.936, 7.294, 7.2], [4.595, 4.795, 12.08], [0.645, 2.863, 10.691], [6.409, 2.52, 8.008], [6.594, 1.3, 9.069], [6.242, 6.45, 7.648], [2.134, 2.93, 9.98], [8.523, 5.543, 8.627], [9.266, 2.064, 15.761], [10.264, 0.127, 6.448], [8.138, 1.106, 9.484], [0.69, 3.203, 12.23], [2.666, 8.918, 13.774], [4.83, 6.44, 11.815], [4.581, 8.857, 10.59], [9.132, 2.937, 6.112], [0.816, 5.0, 6.036], [6.099, 10.469, 8.258], [2.087, 8.077, 10.378], [6.217, 2.586, 6.382], [9.75, 4.507, 8.501], [10.289, 6.881, 10.682], [9.269, 3.171, 7.716], [0.504, 5.069, 7.634], [4.152, 6.164, 6.324], [0.719, 6.55, 5.471], [5.507, 1.315, 13.766], [3.755, 4.588, 6.555], [1.66, 6.619, 12.475], [2.544, 9.824, 8.629], [3.454, 4.271, 8.118], [6.4, 8.624, 17.608], [7.463, 6.754, 8.64], [3.245, 4.221, 12.662], [5.803, 4.372, 13.138], [3.888, 0.28, 6.635], [4.923, 3.544, 6.056], [3.297, 8.667, 9.532], [9.679, 10.195, 7.911], [1.85, 4.112, 19.471], [3.142, 1.984, 21.368], [0.416, 1.976, 21.562], [4.546, 7.226, 21.858], [3.174, 0.227, 23.318], [8.425, 0.228, 23.319], [2.958, 2.334, 19.163], [5.837, 5.425, 18.166], [0.41, 5.473, 21.567], [8.42, 3.727, 23.333], [9.708, 7.175, 19.763], [9.584, 3.603, 15.698], [1.893, 6.809, 19.436], [3.563, 4.13, 17.505], [9.792, 3.723, 21.858], [3.17, 3.725, 23.328], [0.735, 0.221, 23.377], [8.231, 6.547, 13.039], [3.133, 5.47, 21.37], [1.9, 6.952, 15.072], [8.383, 5.47, 21.372], [7.712, 5.19, 19.297], [8.392, 1.986, 21.372], [0.416, 8.971, 21.559], [9.612, 0.226, 19.692], [7.727, 8.335, 14.884], [1.883, 1.975, 22.95], [8.422, 7.224, 23.323], [1.773, 9.855, 16.049], [5.981, 7.23, 23.388], [3.307, 8.375, 15.942], [1.297, -0.01, 14.225], [4.679, 1.96, 17.923], [8.982, 5.468, 17.864], [4.546, 3.727, 21.857], [7.134, 1.979, 22.955], [5.662, 8.975, 21.566], [3.852, 9.371, 17.648], [1.183, 9.293, 18.69], [1.518, 1.511, 18.227], [7.167, 7.159, 19.441], [4.502, 3.794, 19.764], [4.484, 7.282, 19.698], [0.731, 7.224, 23.382], [2.621, 5.13, 15.97], [5.986, 0.227, 23.38], [9.798, 7.222, 21.855], [5.978, 3.727, 23.386], [8.398, 8.868, 19.148], [4.551, 0.229, 21.854], [3.17, 7.224, 23.325], [7.13, 5.476, 22.958], [5.667, 1.98, 21.565], [0.333, 5.528, 19.125], [5.659, 5.478, 21.571], [2.845, 8.722, 19.307], [3.14, 8.974, 21.369], [3.416, 5.485, 19.12], [0.315, 0.053, 17.481], [7.988, 1.73, 14.856], [1.882, 8.971, 22.95], [9.52, 6.426, 15.272], [8.392, 8.974, 21.37], [8.433, 1.867, 19.242], [0.728, 3.722, 23.384], [9.802, 0.223, 21.852], [7.132, 8.976, 22.952], [4.024, 0.191, 19.759], [1.815, 3.784, 14.924], [1.878, 5.471, 22.954], [7.101, 0.241, 19.203], [5.368, 0.128, 18.192], [3.551, 6.836, 17.317], [6.324, 1.774, 15.266], [0.243, 8.672, 13.426], [9.165, 1.624, 17.37], [5.01, 8.656, 15.143], [6.201, 0.338, 16.274], [5.852, 3.42, 15.804], [5.725, 7.182, 18.395], [5.365, 3.646, 17.889], [6.12, 0.289, 12.23], [9.23, 9.254, 17.468], [2.042, 3.147, 13.338], [2.318, 1.396, 13.486], [4.353, 5.469, 15.02], [6.508, 9.092, 15.879], [9.459, 3.811, 19.752], [8.976, 8.102, 12.034], [10.428, 0.974, 15.346], [6.958, 5.726, 15.184], [0.915, 5.365, 17.188], [9.857, 5.145, 16.353]]}, "run_times": ["melt and quench of 2 cells with the learned potential PET-MAD, 64 runs (165 atoms): 2,062 to 5,563 s each on 4 vCPUs (AMD EPYC, Intel Xeon).", "r²SCAN relaxation, 128 runs (165 atoms): 349 to 7,947 s each on 16 vCPUs (AMD EPYC, Intel Xeon).", "HSE06 single point, 4 runs (165 atoms): 695 to 924 s each on 16 vCPUs (AMD EPYC)."]}